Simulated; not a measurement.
{"formula": "HfTaFe2", "space_group": "P4/mmm", "property": "plasma frequency and Fermi velocity", "method": {"name": "r²SCAN", "program": "The DFT code and BoltzTraP2 26.3.1", "known_error": "In our tests on 28 metals, its plasma frequencies missed the measured ones by 13% in the median and were mostly too high, most of all in the magnets Fe and FeSn, at 1.7 and 2.6 times the measured."}, "notes": ["BoltzTraP2 interpolated the bands from 726 irreducible k-points. The sums over the Fermi surface are at 300 K, without spin–orbit coupling. The plasma frequency is Drude's, unscreened. All electrons are taken to have one mean free path λ, which isn't calculated. Correlations that make electrons heavier are left out.", "These are the figures of the magnetic order that is given, and can change much with that order.", "The remaining notes are on the crystal's structure and ground state.", "r²SCAN puts the magnetic metals Cr, Fe and Co too low in energy beside many of their compounds, so one that has been made can seem unstable, most of all where that element is among its competing phases.", "r²SCAN can give a metal moments that are too large, or that the real one lacks, and can choose the wrong order."], "caution": "The crystal's structure or ground state is in some doubt; see the notes after the results.", "structure": {"cell": {"a": 3.08, "c": 6.284}, "sites": [["Hf", "1a", 0, 0, 0], ["Ta", "1b", 0, 0, 0.5], ["Fe", "2h", 0.5, 0.5, 0.2638]], "relaxed_in": "r²SCAN", "starting_structure": "a calculated one from the Alexandria database"}, "values": {"plasma_frequency_eV": 3.72, "rms_fermi_velocity_1e5_m_per_s": 3.68, "resistivity_times_mean_free_path_1e-16_ohm_m2": 13.9, "lowest_plasma_frequency_eV": 3.66, "highest_plasma_frequency_eV": 3.75, "resistivity_times_mean_free_path_along_best_axis_1e-16_ohm_m2": 13.7, "resistivity_times_mean_free_path_along_worst_axis_1e-16_ohm_m2": 14.3}, "ground_state": {"method": "r²SCAN", "program": "dft", "energy_above_hull_meV_per_atom": 103, "magnetic_order": "antiferromagnetic"}, "notes_on_the_results": {"notes": ["The plasma frequency is 3.75 eV in the ab plane and 3.66 along c, with a root mean square of 3.72. On their own k-mesh, these sums have 0.58 states per eV and atom at the Fermi level.", "The resistivity times λ is 13.7 × 10⁻¹⁶ Ω m² in the ab plane and 14.3 along c, with a harmonic mean of 13.9.", "The remaining notes are on the crystal's structure and ground state.", "In its magnetic order, a distortion strains the crystal by up to 1.1%, which is averaged out in the structure that is given."]}, "run_times": {"this_property": ["r²SCAN single point with band energies, 5 runs (8 atoms, 1,792 k-points, spin-polarised): from 40 s (bands at 288 k-points) to 56 s (bands at 726 k-points) on 16 vCPUs (AMD EPYC), summing to 4.2 min.", "BoltzTraP2, band interpolation and Boltzmann transport, 3 runs (8 atoms, 12 bands): from 8 s (125 irreducible k-points) to 14 s (726 irreducible k-points) on 4 vCPUs (AMD EPYC), summing to 33 s.", "Together these used 69 vCPU-minutes."]}}